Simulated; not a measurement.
{"formula": "Cs3AcU2Te6", "space_group": "C2/m", "property": "band gap", "method": {"name": "HSE06, without phonons or spin–orbit coupling", "program": "dft", "known_error": "We have no test on such magnets, and in our tests on four magnetic dioxides of actinides HSE06 missed the measured gap by 0.3 eV on average."}, "notes": ["Spin–orbit coupling, which is left out, splits the 5f bands of uranium, and may change this gap markedly.", "HSE06 with spin–orbit coupling isn't set up here for magnets.", "Coordinates of k are in the reciprocal axes of the conventional cell.", "The remaining notes are on the crystal's structure and ground state.", "A partly filled 5f shell has several states in r²SCAN, and a calculation can end in one that is up to 0.1 eV per atom above the lowest, with another gap and another ranking of the magnetic orders.", "The ground state's moments on uranium are the spins alone, without the orbital moments that spin–orbit coupling brings. The real moments on uranium, and their order, may be quite different, or they may vanish.", "The ground state's two gaps alone don't show whether spin–orbit coupling has inverted the bands.", "r²SCAN+rVV10 can choose the wrong magnetic order, or give one to a crystal that really has none."], "caution": "The crystal's structure or ground state is in some doubt; see the notes after the results.", "values": {"band_gap_eV": 1.35, "gap_type": "direct", "valence_top_at": "zone-boundary point k = (0.5, 0.5, −0.5)", "conduction_bottom_at": "zone-boundary point k = (0.5, 0.5, −0.5)", "least_direct_gap_eV": 1.35, "band_gap_with_spin_orbit_eV": null}, "structure": {"cell": {"a": 8.179, "b": 14.16, "c": 9.287, "beta": 107.08}, "sites": [["Cs", "2a", 0, 0, 0], ["Cs", "4g", 0, 0.337, 0], ["Ac", "2d", 0, 0.5, 0.5], ["U", "4h", 0, 0.1671, 0.5], ["Te", "4i", 0.2212, 0, 0.6981], ["Te", "8j", 0.2391, 0.3277, 0.6999]], "relaxed_in": "r²SCAN+rVV10", "starting_structure": "a calculated one from the Alexandria database"}, "ground_state": {"method": "r²SCAN+rVV10", "program": "dft", "energy_above_hull_meV_per_atom": null, "band_gap_eV": 0.4, "band_gap_with_spin_orbit_eV": 0.23, "magnetic_order": "ferromagnetic", "kind_of_order_is_decided_in_this_method": false}, "notes_on_the_results": {"notes": ["Both edges belong to the majority spin.", "The conduction bands are as low at the zone-boundary point k = (0, 1, 0), to within 0.01 eV.", "The remaining notes are on the crystal's structure and ground state.", "The magnetic order is undecided, since the lowest states are too close to rank with confidence.", "The gap depends on the order: in r²SCAN+rVV10 and on the same k-points, another state, with opposed spins and no net moment, has a gap that is 0.08 eV wider.", "A run with spin–orbit coupling can settle in several states, so it was started both afresh and from the saved density of a run without the coupling. The start from the density gives the values with the coupling, since it ended 18 meV per uranium atom below the fresh start, which had a gap of 0.18 eV. These starts can't rule out a still lower state. Each run that read the density was on the DFT code, and its time includes a repeat of the run that saved it."]}, "run_times": {"this_property": ["HSE06 single point with band energies, with its SCF unconverged, 2 runs (12 atoms, 12 k-points, bands at 5 k-points, spin-polarised): 91 s to 2.0 min each on 32 vCPUs (Intel Xeon).", "PBEsol+U single point, 2 runs (12 atoms, 5 k-points, spin-polarised): 16 to 56 s each on 4 vCPUs (Intel Xeon).", "PBEsol+U search for the lowest filling of the orbitals (12 atoms, 5 k-points, spin-polarised, light settings): 61 s on 4 vCPUs (Intel Xeon).", "HSE06 single point with band energies (12 atoms, 12 k-points, bands at 5 k-points, spin-polarised): 9.0 min on 32 vCPUs (Intel Xeon).", "Together these used 6.8 vCPU-hours."]}}